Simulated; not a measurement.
{"formula": "Cs8H3Br4Cl", "space_group": "R-3m", "property": "spin–orbit splittings at the band edges", "method": {"name": "r²SCAN with spin–orbit coupling", "program": "dft", "known_error": "In our tests on 11 semiconductors with no atom heavier than tellurium, r²SCAN's split-off energies were typically 5% under the measured ones (in Carrier and Wei, arXiv:cond-mat/0403409), while its gaps are usually too narrow, and its spin splittings have had only one test against measurement (Sakano et al., arXiv:1205.3005)."}, "notes": ["The bands, and so the gap, were made self-consistent with spin–orbit coupling, with no atom moved.", "The crystal has an inversion, which with time reversal keeps every level twofold, so no band's spins are split.", "Coordinates of k are in the reciprocal axes of the conventional cell.", "The remaining notes are on the crystal's structure and ground state.", "The gap in r²SCAN+rVV10 is typically 20 to 30% too narrow, by our tests."], "values": {"r²SCAN_gap_without_the_coupling_eV": 3.61, "r²SCAN_gap_with_the_coupling_eV": 3.61, "valence_top_at": "zone-boundary point k = (0, 0, 1.5)", "conduction_bottom_at": "zone-boundary point k = (0, 0, 1.5)", "valence_spin_splitting_meV": 0, "valence_spin_splitting_coefficient_α_eV_Å": 0, "conduction_spin_splitting_meV": 0, "conduction_spin_splitting_coefficient_α_eV_Å": 0}, "structure": {"cell": {"a": 9.71, "c": 23.945}, "sites": [["Cs", "6c", 0, 0, 0.2396], ["Cs", "18h", 0.1615, 0.8385, 0.0926], ["H", "9d", 0.5, 0, 0.5], ["Br", "3a", 0, 0, 0], ["Br", "9e", 0.5, 0, 0], ["Cl", "3b", 0, 0, 0.5]], "relaxed_in": "r²SCAN+rVV10", "starting_structure": "a calculated one from the Alexandria database"}, "ground_state": {"method": "r²SCAN+rVV10", "program": "dft", "energy_above_hull_meV_per_atom": 45, "magnetic_order": "none"}, "notes_on_the_results": {"notes": ["Without the coupling, the valence edge at the zone-boundary point k = (0, 0, 1.5) has three levels within 111 meV. With it, the second pair of levels there lies under 1 meV lower than the first, and the third 109 meV lower. The closest fit to one threefold level has a split-off energy of under 1 meV. That doesn't count as a value, since unrelated levels can fit so small an energy by chance.", "Without the coupling, the conduction edge isn't a threefold level that lies clear of the other bands, so it gets no split-off energy."]}, "run_times": {"this_property": ["r²SCAN single point, 2 runs (16 atoms): 15 s (16 k-points) and 29 s (4×4×4 k-mesh) on 4 vCPUs (Intel Xeon).", "r²SCAN single point with band energies, 2 runs (16 atoms, 16 k-points): 16 s (bands at 26 k-points) and 16 s (bands at 22 k-points) on 16 vCPUs (Intel Xeon).", "r²SCAN+SOC single point with band energies (16 atoms, 16 k-points, with a search for the band edges over many further k-points): 25 s on 16 vCPUs (Intel Xeon).", "Together these used 18 vCPU-minutes."]}}